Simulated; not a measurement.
{"formula": "VFe2Zn", "space_group": "Fm-3m", "property": "magnetic moments under pressure", "method": {"name": "r²SCAN, from cells of slightly less and more volume with the shape and atoms relaxed, at 0 K", "program": "dft", "known_error": "In our tests of r²SCAN on three strongly magnetic metals, the net moment's fall with pressure was within 12% of the measured one in two of them, but three times too small in YFe₂, and in 29 crystals whose d ln m/d ln V was 1 or more, another meta-GGA found no magnetic order in half, and typically differed by a factor of two in the rest."}, "notes": ["The remaining notes are on the crystal's structure and ground state.", "r²SCAN puts the magnetic metals Cr, Fe and Co too low in energy beside many of their compounds, so one that has been made can seem unstable, most of all where that element is among its competing phases.", "r²SCAN can give a metal moments that are too large, or that the real one lacks, and can choose the wrong order."], "caution": "Some of these results are doubtful; see the notes after them.", "structure": {"cell": {"a": 5.875}, "sites": [["V", "4a", 0, 0, 0], ["Fe", "8c", 0.25, 0.25, 0.25], ["Zn", "4b", 0.5, 0.5, 0.5]], "relaxed_in": "r²SCAN", "starting_structure": "a calculated one from the Alexandria database"}, "values": {"log_moment_slope_with_log_volume": 1.22, "hydrostatic_bulk_modulus_GPa": 130}, "ground_state": {"method": "r²SCAN", "program": "dft", "energy_above_hull_meV_per_atom": 146, "magnetic_order": "ferrimagnetic"}, "notes_on_the_results": {"notes": ["With 2% less and more volume (steps of 0.02 in ln V), and the shape and atoms relaxed, in the same magnetic order, the pressure changes by +2.70 and −2.50 GPa, which is a bulk modulus of 130 GPa.", "The integral of the spin density's size, which is 1.90 μB per atom, changes by −2.50% when squeezed and by +2.38% when stretched, so d ln m/d ln V is 1.22. The net moment changes by −0.080 and +0.075 μB per formula unit.", "Its elastic constants didn't settle whether the structure is mechanically stable, and these results are for it with its symmetry kept."]}, "run_times": {"this_property": ["r²SCAN relaxation in a fixed cell, 3 runs (4 atoms, 16×16×16 k-mesh, spin-polarised, 1 step): 8 to 11 s each on 16 vCPUs (Intel Xeon), summing to 29 s."]}}